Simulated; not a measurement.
{"formula": "Mg3CrHf2N6", "space_group": "C2/m", "property": "magnetocrystalline anisotropy and orbital moments", "method": {"name": "r²SCAN with spin–orbit coupling, in the projected form, by second variation, summed by tetrahedra", "program": "dft", "known_error": "On 20 ferromagnetic metals in our tests, given their measured structures and orders, it had the measured easy direction for 16 and the anisotropy constant within a factor of two for 10, but another order can reverse its sign. r²SCAN has no unique form for spins that can tilt. On 60 random magnets with small cells, in the DFT code but with smearing, older PAW data and coarser k-meshes, the spin–orbit part in its multicollinear form, which we trust less, differed from the projected form's by a median of 21%, and had the other sign for 6. In the projected form, second variation came within 10% of self-consistent runs for 56 of the 58 of those that had both."}, "notes": ["These values belong to the calculated collinear order, which may well not be the real one, and another order would have others.", "With so heavy an element, second variation can be a third off a self-consistent result.", "The anisotropy is for 0 K, and includes the dipolar energy. We haven't tested the orbital moments against measurements.", "An element's sites are numbered as they come in the structure.", "The remaining notes are on the crystal's structure and ground state.", "r²SCAN can give a metal moments that are too large, or that the real one lacks, and can choose the wrong order."], "caution": "The crystal's structure or ground state is in some doubt; see the notes after the results.", "values": {"anisotropy_constant_MJ_per_m3": 0.22, "anisotropy_energy_meV_per_magnetic_atom": 0.17, "easy_axis": "[−0.10 0 1]", "hard_axis": "[1 0 0.95]", "direction_is_clear_of_the_k_point_error": true, "spin_magnetisation_T": 0.18, "orbital_moments_μB": {"spins along [−0.10 0 1]": {"Cr": -0.027, "N2": 0.003, "N3": 0.002}, "spins along b": {"Cr": -0.023, "N2": 0.004, "N3": 0.003}}}, "structure": {"cell": {"a": 13.533, "b": 3.12, "c": 6.197, "beta": 103.72}, "sites": [["Mg", "2a", 0, 0, 0], ["Mg", "4i", 0.3376, 0, 0.6679], ["Cr", "2c", 0, 0, 0.5], ["Hf", "4i", 0.3369, 0, 0.1768], ["N", "4i", 0.1595, 0, 0.5822], ["N", "4i", 0.1676, 0, 0.0769], ["N", "4i", 0.4987, 0, 0.2715]], "relaxed_in": "r²SCAN", "starting_structure": "a calculated one from the Alexandria database"}, "ground_state": {"method": "r²SCAN", "program": "dft", "energy_above_hull_meV_per_atom": 62, "magnetic_order": "ferromagnetic", "kind_of_order_is_decided_in_this_method": false}, "notes_on_the_results": {"notes": ["Spin–orbit coupling is added to the collinear state by second variation. In r²SCAN the spin moments within atomic spheres are Cr 2.06, N1 −0.05, N2 −0.06, N3 −0.10 μB.", "The easiest direction is [−0.10 0 1]. Spins along b cost 0.172 meV per magnetic atom more, and along [1 0 0.95], the hardest, 0.243. The barrier between the first two is K = 0.217 MJ/m³, to within about 0.046 from the k-points and how they are summed.", "In meV per magnetic atom, the energy along b less that along [−0.10 0 1] is made of +0.123 from spin–orbit coupling in second variation with smearing, +0.074 from removing the smearing and −0.025 from the dipolar fields between the atoms (without a sample's shape). Half the change in each element's spin–orbit energy is Mg −0.001, Cr +0.066, Hf +0.053, N +0.000. That splits what two elements cause together equally between them, and would add up to the first part if second order were exact. The shares leave out what removing the smearing adds, so they are at best a rough guide to which element causes the anisotropy.", "Orbital moments are means over a site's atoms, projected on orthogonalised (Löwdin) atomic orbitals, in second variation, and positive where parallel to the atom's spin.", "The anisotropy field 2|K|/M would be 2.97 T and the hardness 2.84, but no field, magnetic hardness or energy product is given as a value where μ₀M is under 0.2 T.", "The dipolar part is summed over the spin density of the run without spin–orbit coupling. It leaves out each atom's field on itself, taking an atom to be all the points that lie nearest to it. With touching spheres as the atoms, it would be −0.022 meV per magnetic atom, in place of −0.025.", "In its projected form, r²SCAN sees the spin density only along the direction that is being tested, so a tilt of the spins away from that direction has no exchange field.", "The finest k-mesh has 2,304 points. The directions' energies are summed on it by tetrahedra, which have no smearing but converge more slowly with the k-mesh. The density, the spin and orbital moments and the elements' shares have a Gaussian smearing of 0.1 eV. The PAW data and the cutoff, of 561 eV, are the defaults of the DFT code.", "The remaining notes are on the crystal's structure and ground state.", "The magnetic order is undecided, since the lowest states are too close to rank with confidence.", "The ground state's Fermi level lies about 0.4 eV below a gap of about 0.9 eV, with 1 hole between them for every 12 atoms.", "Without a U, r²SCAN may turn an insulating nitride with moments into a metal: in our tests HSE06 opened a gap of over 0.3 eV in 12 of 40 such metals."]}, "run_times": {"this_property": ["r²SCAN single point (12 atoms, 288 k-points, spin-polarised): 52 s on 4 vCPUs (Intel Xeon).", "NumPy and SciPy, dipolar sum over the spin density: 7 s on 4 vCPUs (Intel Xeon).", "r²SCAN single point with force-theorem magnetic anisotropy, continued from the converged state (12 atoms, 288 k-points, 2,304-point k-mesh for the non-self-consistent bands, spin-polarised): 7.7 min on 4 vCPUs (Intel Xeon).", "Together these used 35 vCPU-minutes."]}}